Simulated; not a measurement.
{"formula": "In2USnTe4", "space_group": "P2/m", "property": "Mössbauer parameters", "of": {"nucleus": "119Sn"}, "method": {"name": "r²SCAN+rVV10", "program": "dft", "known_error": "In our tests its isomer shifts missed 27 measured ones by 0.12 mm/s on average, and its splittings were typically a quarter off, and too large for tin(II)."}, "notes": ["The parameters are for atoms at rest. Velocities are for the γ ray of 23.87 keV. The splitting has the sign of eQVzz, for the excited level's tabulated quadrupole moment Q of −132 mb (Stone, IAEA, INDC(NDS)-0833, 2021).", "The hyperfine field rests on the calculated magnetic order, leaves out its orbital and dipolar parts, and isn't given as a value. At Sb in Pd₂MnSb it was 15% too large (Phys. Rev. C 13, OSTI 7362589).", "The isomer shift is against CaSnO₃ or SnO₂, from the density at the nucleus by a straight line that is fitted to the measured shifts of 27 sites. How well it ranks similar crystals hasn't been tested.", "Spin–orbit coupling is left out, which can move the gradients at and beside In, U, Sn and Te. In our tests it moved some heavy elements' by next to nothing, and Bi's in Bi₂Se₃ by over half.", "The gradients are those of the magnetic state, whose order, uneven filling of the orbitals or slight distortion can give a site a gradient or an asymmetry that the structure's symmetry forbids.", "The remaining notes are on the crystal's structure and ground state.", "A partly filled 5f shell has several states in r²SCAN, and a calculation can end in one that is up to 0.1 eV per atom above the lowest, with another gap and another ranking of the magnetic orders. In our tests, r²SCAN's volumes for metals with moments on uranium ran from 4% too small to 7% too large.", "DFT can miss strong correlation in the 5f bands of uranium, so the real states at the Fermi level may be quite different.", "r²SCAN+rVV10 can give a metal moments that are too large, or that the real one lacks, and can choose the wrong order."], "caution": "The crystal's structure or ground state is in some doubt; see the notes after the results.", "structure": {"cell": {"a": 7.815, "b": 4.386, "c": 8.128, "beta": 107.79}, "sites": [["In", "1a", 0, 0, 0], ["In", "1e", 0.5, 0.5, 0], ["U", "1f", 0, 0.5, 0.5], ["Sn", "1g", 0.5, 0, 0.5], ["Te", "2m", 0.2364, 0, 0.7322], ["Te", "2n", 0.2455, 0.5, 0.262]], "relaxed_in": "r²SCAN+rVV10", "starting_structure": "a calculated one from the Alexandria database"}, "values": {"sites": {"Sn": {"isomer_shift_mm_per_s": 3.57, "quadrupole_splitting_mm_per_s": -0.32, "Vzz_1e21_V_per_m2": 3.84, "asymmetry": 0.05, "Vzz_axis": "at 22° to its shortest bond (to Te)", "contact_hyperfine_field_T": null}}}, "ground_state": {"method": "r²SCAN+rVV10", "program": "dft", "energy_above_hull_meV_per_atom": 99, "magnetic_order": "antiferromagnetic"}, "notes_on_the_results": {"notes": ["At Sn the calculation gives a contact hyperfine field of zero.", "By Löwdin's projections, Sn's valence shell holds 1.90 s and 1.92 p electrons, of which the p orbital along the axis of Vzz holds 0.61 electrons, and the two across it 0.65 each on average. These counts move charge from anions to cations, so they compare only between sites with like neighbours, and to about 0.03 electron. In our tests an imbalance of under 0.2 electron followed the gradient poorly. In a few test crystals an s electron was worth about +3.6 mm/s of shift, and a p electron −0.4.", "The remaining notes are on the crystal's structure and ground state.", "The ground state's moments on uranium are the spins alone, without the orbital moments that spin–orbit coupling brings. The real moments on uranium, and their order, may be quite different, and in many such metals they vanish."]}, "run_times": {"this_property": ["r²SCAN+rVV10 single point with electric field gradients, 2 runs (16 atoms, spin-polarised): 2.5 min (168 k-points) and 7.1 min (360 k-points) on 16 vCPUs (Intel Xeon).", "r²SCAN+rVV10 single point (16 atoms, 168 k-points, spin-polarised): 5.1 min on 16 vCPUs (Intel Xeon).", "Together these used 3.9 vCPU-hours."]}}